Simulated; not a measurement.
{"step": "SiBr4* → SiBr3* + Br*", "face": "Mo₅Si₃(110)", "about": "Part of a network of reactions for the thermal atomic layer deposition of Mo5Si3 on itself. The slab was cut from the crystal at rev-vdW-DF2's lattice (a = 9.661, c = 4.905 Å), and is 6.8 Å thick, with its lowest 39% of atoms held and Si outermost. In rev-vdW-DF2 it had the lowest surface energy of 18 endings of 3 low-index faces that aren't polar, each in its smallest cell, at chemical potentials midway between those of the film's equilibria with its two neighbouring solids. In rev-vdW-DF2's tests of this slab with Cl, CO and an adatom, a finer k-mesh than the energies' moved an energy of adsorption by up to 0.01 eV (0.7%), a wider cell (where the site was the same) by 0.010 eV (0.5%), and more held layers by 0.11 eV (5.8%), where the percentages are of those energies' mean size.", "method": "Plane-wave PAW DFT in our DFT code. rev-vdW-DF2 made the structures and vibrations, from starts that learned potentials proposed, and r²SCAN+rVV10, optB88-vdW and RPBE are single points on those structures. optB88-vdW is close kin to rev-vdW-DF2, so their agreement shows little, and RPBE has no dispersion, so it binds large fragments too weakly. A star marks what is adsorbed. Each fragment is alone in its cell on a clean face, where a film that grows is crowded and rough. Energies are electronic, with no zero-point energy unless they say so. The slab is Mo30Si24, with its lowest 21 atoms held, in a cell of 1.01 nm² by 25 Å, with a dipole correction. Its k-mesh is 2×2 shifted for structures and 3×3 for energies, which are extrapolated from a Gaussian smearing of 0.2 eV. Each energy had a search for lower electronic states. rev-vdW-DF2's also tested for a magnet, and the other methods have spin only where it found one. Wavenumbers are with the slab held still, so by the reduced mass the stretch of a bond to one of its atoms is too low, by up to about half where that atom is much the lighter. Reactants and products are each at their lowest found, and apart, from runs that aren't among those timed here. For a metal complex that any cycle doses, a whole silane, H2, O2, O3 and N2O, that is only among the forms in which it lands from the gas. Free molecules and solids were relaxed in rev-vdW-DF2 too, in cells and meshes of their own, and each method has one cutoff for them and the slab. Atoms count as bonded within 1.22 times the sum of their covalent radii plus 0.1 Å, and hollows of different stacking aren't told apart.", "search": "The learned potential PET-MAD began 18 scans and 40 guesses with the bonds half made, and refined the lowest, which it also tried at 24 other places. Another learned potential climbed from 32 copies of the lowest tops. DFT tried 4 of the lowest paths, and a lower one may exist. Moves between sites and conformers are taken to be faster than the step. One calculator jumped between all these structures, which is the likely cause of any warning on its trajectory's energy.", "known_errors": ["Against 15 barriers of small molecules on Ru, Rh, Ir and NiAl, derived from measurements (three are those of functionals that match molecular beams, one of them RPBE), the mean absolute error was 0.41 eV (46% of the mean size) in rev-vdW-DF2, 0.50 (55%) in r²SCAN+rVV10, 0.35 (39%) in optB88-vdW and 0.16 (18%) in RPBE. On average rev-vdW-DF2 put the 7 from the gas 0.56 eV (77%) too low, the 5 splittings on the surface 0.29 eV (31%) too low and the 3 recombinations 0.28 eV (22%) too high. In rev-vdW-DF2, 29 differences between them of over 0.2 eV (0.87 on average) were 58% off, and 86% had the right sign. So rev-vdW-DF2 missed our pass mark (0.2 eV and 25%, with differences under 50% off and 85% right in sign). RPBE met it. Trends between faces are barely tested. No measured case had a halogen, a precursor or a large ligand, or was on Mo or a silicide.", "A random 162 steps were searched again on PET-MAD alone, about three times as hard and from another seed. In rev-vdW-DF2 its top was over 0.1 eV lower (about 14% of a typical barrier) in 24, and that much higher in 11. Only 10 of the lower ones were converged saddles that lead to the products, and those were at most 0.5 eV lower.", "As a test of the program alone, VASP made r²SCAN+rVV10 single points on the same structures for 1099 steps of smaller fragments without spin. Its barriers differed from our DFT code's by a mean 0.004 eV (0.6% of their mean size), and by at most 0.03."], "outcome": "The top is a saddle that was converged on DFT's forces, with a negative curvature along its mode. DFT relaxations from its two sides gave the structures before and after it. Those could stop at 0.05 eV/Å, so either may be a shelf and no true minimum.", "top_above_the_reactants_eV": {"rev-vdW-DF2": 0.24, "r²SCAN+rVV10": 0.44, "optB88-vdW": 0.27, "RPBE": 0.49, "range": "0.25 eV, 69% of their mean size (0.20 eV without RPBE)"}, "top_above_the_free_molecule_eV": {"rev-vdW-DF2": -0.26, "r²SCAN+rVV10": -0.09, "optB88-vdW": -0.35, "RPBE": 0.77, "range": "1.12 eV, 305% of their mean size (0.26 eV without RPBE)", "signs": "differ, but only by RPBE's"}, "reaction_energy_eV": {"rev-vdW-DF2": -1.97, "r²SCAN+rVV10": -1.76, "optB88-vdW": -1.85, "RPBE": -0.79, "range": "1.18 eV, 74% of their mean size (0.21 eV without RPBE)", "signs": "agree"}, "rates": {"about": "By transition-state theory, at kT/h over the highest in free energy of the top and the two sides, with no tunnelling, diffusion or count of equivalent paths. Where two fragments meet, a constant is per site, and is to be multiplied by both coverages. The adsorbate's atoms vibrate harmonically on a rigid slab, with imaginary modes and those under 50 cm⁻¹ raised to that, which understates the entropy of what is loosely bound.", "°C": [200, 300, 400], "forward": {"rev-vdW-DF2_zero_point_change_to_the_top_eV": -0.03, "rev-vdW-DF2_prefactor_over_the_top_at_300_°C_per_s": "7.0e+12", "log10_rate_constant_per_s": {"rev-vdW-DF2": [10.5, 11.0, 11.3], "r²SCAN+rVV10": [8.4, 9.2, 9.8], "optB88-vdW": [10.2, 10.7, 11.0], "RPBE": [7.9, 8.8, 9.4], "range": [2.6, 2.2, 1.9], "range_without_RPBE": [2.1, 1.8, 1.5]}}, "backward": {"rev-vdW-DF2_zero_point_change_to_the_top_eV": 0.0, "rev-vdW-DF2_prefactor_over_the_top_at_300_°C_per_s": "1.7e+13", "log10_rate_constant_per_s": {"rev-vdW-DF2": [-10.4, -6.3, -3.4], "r²SCAN+rVV10": [-10.2, -6.1, -3.3], "optB88-vdW": [-9.4, -5.4, -2.7], "RPBE": [-0.5, 1.9, 3.6], "range": [9.9, 8.2, 7.0], "range_without_RPBE": [1.0, 0.9, 0.7]}}, "from_the_gas": {"about": "Of an ideal gas that is trapped at every collision, and then either leaves or takes this step, on 15 sites a nm².", "collisions_per_site_and_s_at_10_Pa": [4300.0, 3900.0, 3600.0], "log10_chance_per_collision": {"rev-vdW-DF2": [-1.3, -1.6, -1.8], "r²SCAN+rVV10": [-3.1, -3.1, -3.0], "optB88-vdW": [-0.5, -0.9, -1.1], "RPBE": [-12.3, -10.7, -9.5], "range": [11.8, 9.8, 8.4], "range_without_RPBE": [2.6, 2.2, 1.9]}}}, "in_rev-vdW-DF2": {"apart": {"SiBr4*": "no bond to the slab", "Br*": "Br to 2 Mo", "SiBr3*": "Br to 2 Mo (×2); Si to 1 Si"}, "along_the_path": {"before": {"eV_against_the_top_on_the_structures_mesh": -0.17, "parting_Si2–Br3_Å": 2.31, "bonded": "Br to 1 Mo"}, "top": {"eV_against_the_top_on_the_structures_mesh": 0.0, "parting_Si2–Br3_Å": 2.6, "bonded": "Br to 2 Mo"}, "after": {"eV_against_the_top_on_the_structures_mesh": -1.71, "parting_Si2–Br3_Å": 4.08, "bonded": "Si to 1 Si; Br to 2 Mo"}}, "at_the_top": {"bonds_to_the_slab_Å": {"Br3–Mo(s)": [2.6, 3.0]}, "own_bonds_Å": {"Br1–Si2": 2.26, "Si2–Br3": 2.6, "Si2–Br4": 2.27, "Si2–Br5": 2.25}, "bader_charge_e": -0.39, "bader_charges_e": {"Br1": -0.6, "Si2": 1.83, "Br3": -0.43, "Br4": -0.59, "Br5": -0.61}, "work_function_eV": {"clean": 4.92, "with_it": 5.24}, "d_band_centre_of_the_bonded_atoms_when_clean_eV": -0.32, "largest_move_of_a_slab_atom_Å": 0.13, "wavenumbers_cm-1": "46i 11 15 30 37 42 55 65 80 103 146 158 323 396 407", "structure_Å": "Br1 0.00 0.00 3.22; Si2 -1.71 1.48 3.17; Br3 -3.56 0.74 1.50; Br4 -0.95 3.60 3.43; Br5 -2.90 1.06 5.03; Mo(s) -2.86 1.49 -0.89; Mo(s) -4.73 -0.51 -0.97"}}, "notes": ["SiBr4* is taken as it lands from the gas, with no full bond from its Si to the slab. A form with one may be much lower, and may be the one in which it lands on another face.", "In RPBE the reactant lies above the free molecule at this structure, so that method's rates here mean little."], "run_times": ["a search for a fragment's poses with the learned potential PET-MAD (59 atoms): 602 s on 16 vCPUs (Intel Xeon).", "a search for a step's saddles with the learned potential PET-MAD (59 atoms): 1,365 s on 16 vCPUs (Intel Xeon).", "rev-vdW-DF2 search for a saddle and its ends in our DFT code, with the learned potential PET-MAD choosing the steps, 2 runs (59 atoms): 484 to 2,468 s each on 16 vCPUs (AMD EPYC, Intel Xeon).", "rev-vdW-DF2 relaxation of a slab in our DFT code (54 atoms): 20 s on 16 vCPUs (AMD EPYC).", "rev-vdW-DF2 single point on a slab in our DFT code, with a search for lower electronic states, 3 runs (54 to 59 atoms): 17 to 298 s each on 16 vCPUs (AMD EPYC, Intel Xeon).", "r²SCAN+rVV10 single point on a slab in our DFT code, with a search for lower electronic states, 2 runs (54 to 59 atoms): 51 to 60 s each on 16 vCPUs (AMD EPYC).", "optB88-vdW single point on a slab in our DFT code, with a search for lower electronic states, 2 runs (54 to 59 atoms): 30 to 41 s each on 16 vCPUs (Intel Xeon).", "RPBE single point on a slab in our DFT code, with a search for lower electronic states, 2 runs (54 to 59 atoms): 26 to 41 s each on 16 vCPUs (AMD EPYC, Intel Xeon).", "searches for saddles and their ends with a learned potential, and not DFT (59 atoms): 29 s on one shared H100.", "rev-vdW-DF2 force constants of an adsorbate by finite differences in our DFT code (59 atoms): 263 s on 16 vCPUs (AMD EPYC)."]}